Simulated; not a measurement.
{"formula": "CsAsF6", "space_group": "R-3", "property": "Bader charges", "method": {"name": "r²SCAN, with Bader's analysis of the density", "program": "our DFT code", "known_error": "In our tests on over 100 crystals, our DFT code's and VASP's mean charges of an element differed by 0.01 e in the median, and by about 0.3 e at most, in perchlorates, where our DFT code's match a calculation with all the electrons."}, "notes": ["A Bader charge is not an oxidation state: in a salt it's usually smaller, and in an alloy it also counts how the atoms share the space.", "Our own script averages the atoms' charges, and gives any maximum of the density on a bond between two like atoms of a non-metal or metalloid to those atoms.", "The remaining notes are on the crystal's structure and ground state.", "The gap of a halide in r²SCAN is typically 25 to 35% too narrow, by our tests."], "values": {"mean_charges_e": {"Cs": 0.97, "As": 3.27, "F": -0.71}, "mean_basin_volumes_Å3": {"Cs": 35.8, "As": 5.0, "F": 15.8}}, "structure": {"cell": {"a": 7.707, "c": 7.913}, "sites": [["Cs", "3a", 0, 0, 0], ["As", "3b", 0, 0, 0.5], ["F", "18f", 0.0512, 0.204, 0.6279]], "relaxed_in": "r²SCAN", "starting_structure": "a calculated one from the Materials Project"}, "ground_state": {"method": "r²SCAN", "program": "our DFT code", "energy_above_hull_meV_per_atom": 0, "magnetic_order": "none"}, "run_times": {"this_property": ["Our DFT code, r²SCAN single point with Bader charges (8 atoms, 275 k-points): 7 s on 4 vCPUs (AMD EPYC)."]}}